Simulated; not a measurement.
{"formula": "NaCu2SnF8", "space_group": "Cmmm", "property": "Bader charges", "method": {"name": "r²SCAN+U (U = 3 eV on Cu), with Bader's analysis of the density", "program": "our DFT code", "known_error": "In our tests on over 100 crystals, our DFT code's and VASP's mean charges of an element differed by 0.01 e in the median, and by about 0.3 e at most, in perchlorates, where our DFT code's match a calculation with all the electrons."}, "notes": ["A Bader charge is not an oxidation state: in a salt it's usually smaller, and in an alloy it also counts how the atoms share the space.", "Our own script averages the atoms' charges, and gives any maximum of the density on a bond between two like atoms of a non-metal or metalloid to those atoms.", "Electrons between the atoms, as in an electride, count as an atom's unless the density has a maximum there.", "The values leave out spin–orbit coupling.", "The remaining notes are on the crystal's structure and ground state.", "r²SCAN+U can choose the wrong magnetic order, or give one to a crystal that really has none."], "caution": "The crystal's structure or ground state is in some doubt; see the notes after the results.", "values": {"mean_charges_e": {"Na": 0.9, "Cu": 1.16, "Sn": 2.82, "F": -0.75}, "mean_basin_volumes_Å3": {"Na": 7.8, "Cu": 11.1, "Sn": 9.4, "F": 14.9}}, "structure": {"cell": {"a": 6.753, "b": 7.211, "c": 6.533}, "sites": [["Na", "2a", 0, 0, 0], ["Cu", "4l", 0, 0.5, 0.2365], ["Sn", "2d", 0, 0, 0.5], ["F", "4g", 0.3162, 0, 0], ["F", "4h", 0.3015, 0, 0.5], ["F", "8n", 0, 0.1883, 0.284]], "relaxed_in": "r²SCAN+U (U = 3 eV on Cu)", "starting_structure": "a calculated one from the Alexandria database"}, "ground_state": {"method": "r²SCAN+U", "program": "our DFT code", "energy_above_hull_meV_per_atom": 86, "magnetic_order": "ferromagnetic", "kind_of_order_is_decided_in_this_method": false}, "notes_on_the_results": {"notes": ["The remaining notes are on the crystal's structure and ground state.", "The lowest calculated mixture of competing phases rests on the fitted energy of Cu, with which that metal's compounds are usually off by 0.1 eV for each of its atoms, and seldom by over 0.3. Alloys and other metal-rich compounds of Cu are left out in r²SCAN+U, and one of them might lower the mixture.", "The magnetic order is undecided, since the lowest states are too close to rank with confidence.", "The ground state's Fermi level lies about 0.1 eV above a gap of about 1.5 eV, with 1 electron between them for every 12 atoms, and about 0.3 eV below a gap of about 0.6 eV, with 1 hole between them for every 12 atoms.", "The crystal comes out as a metal with its U, which suits insulators: a U favours moments, and an order of charges or orbitals that would open a gap can be missed."]}, "run_times": {"this_property": ["Our DFT code, r²SCAN+U single point with Bader charges (12 atoms, 576 k-points, spin-polarised): 30 s on 16 vCPUs (Intel Xeon)."]}}